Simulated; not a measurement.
{"title": "GaCH₃(g) → GaCH₃*, on InAs(110)", "sort": "adsorption of a growth species", "process": "epitaxy on InAs from the vapour, or its doping, pretreatment or contamination", "equation": "GaCH₃(g) → GaCH₃*", "surface": "InAs(110): unreconstructed, and the face of cleavage rather than the usual one of growth. It is clean. In the equation, * marks a group on the surface.", "molecules": ["monomethylgallium"], "series": [{"series": "adsorption of a growth species, as the crystal changes (reaction: GaCH₃(g) → GaCH₃*; face: (110); cover: none)", "what_changes": "the crystal", "here": "InAs"}, {"series": "adsorption of a growth species, as the reaction changes (crystal: InAs; face: (110); cover: none)", "what_changes": "the reaction", "here": "GaCH₃(g) → GaCH₃*"}, {"series": "adsorption of a growth species, as the face changes (reaction: GaCH₃(g) → GaCH₃*; crystal: InAs; cover: none)", "what_changes": "the face", "here": "(110)"}], "method": {"slab": "The slab has 5 atomic layers, and was built at the bulk's r²SCAN+rVV10 lattice constants. Its lowest layer is held, as is the underside's ending of H. The top's reconstruction and cover were chosen, and weren't tested against others. For this record DFT relaxed all but the 24 held atoms of the slab's 72 (In₃₀As₃₀H₁₂), in a periodic cell of 12.90 by 12.17 Å at 90° (1.57 nm²) that is 27.5 Å high.", "dft": "Plane-wave PAW DFT in our DFT code, with a cutoff of 510 eV (around which the plane waves fade out), a 2×2 mesh of k-points shifted from Γ by 0.5 and 0.5 of a step, Gaussian smearing of 0.02 eV and a dipole correction. Each gas is one molecule in a box, at the same cutoff. Structures were converged on r²SCAN+rVV10's own forces, to 0.03 eV/Å unless a doubt says otherwise, by our optimiser, in which a learned potential only chooses the next point. Each energy is then a single point with a search for lower electronic states, magnetic ones included. The values in HSE06-D3(BJ), rev-vdW-DF2, RPBE and ωB97M-V are such single points on r²SCAN+rVV10's structures, and not those methods' own minima or saddles. RPBE has no dispersion term, so can put a state that dispersion binds, as it does a large adsorbed molecule, far too high.", "search": "Where a state's sites or forms were searched, that was done with the potential PET-MAD (PET-MAD-S 1.6, learned from r²SCAN without spin), with D3(BJ) added. DFT relaxed the lowest few, and its lowest is given, passing over any that were seen to have split or swapped atoms. A lower form may exist."}, "known_errors": ["This sort of step hasn't been checked against measurements. Where 17 of our saddles' energies from the gas were set against experiments, mostly for small molecules on silicon and metals, r²SCAN+rVV10 was off by 0.38 eV on average (70% of their mean size), and too low in 16. On the same structures the error was 0.30 eV (55%) in rev-vdW-DF2, 0.28 eV (51%) in RPBE.", "On our structures, mostly of non-metals, VASP's single points repeated 133 of r²SCAN+rVV10's barriers to 0.008 eV on average (1% of their mean size), and 159 reaction energies to 0.012 eV (1%). A finer k-mesh moved such values by under 0.01 eV on average (under 1%), and by 0.17 eV at most.", "Energies are electronic ones, extrapolated to no smearing, with no zero-point, thermal or entropy terms and no spin–orbit coupling. They hold for this slab and coverage, and the slab's size wasn't varied for this case."], "values": [{"quantity": "adsorption energy", "definition": "The energy with the molecule in the lowest place that was found, less that of the surface and the molecule apart, so it's negative where it binds. No path from the gas was calculated.", "eV": {"r²SCAN+rVV10": -1.72, "HSE06-D3(BJ)": -1.73, "rev-vdW-DF2": -1.46, "RPBE": -1.01, "ωB97M-V": -1.37}, "agreement": "The slab's 4 methods with dispersion agree on the sign, and span 0.36 eV, or 21% of r²SCAN+rVV10's value. RPBE, without dispersion, has the same sign as r²SCAN+rVV10."}], "states": {"about": "All of these are r²SCAN+rVV10's, unless a key names another method. An atom's number is its place in the cell, and a bonded neighbour is any atom within about 1.3 times the sum of the covalent radii, which at a saddle can be a mere contact. A slab's gap and edges are those of the whole thin slab at its k-points, surface states and underside included, so they aren't the material's own. Those points omit Γ, so they can overstate even the slab's gap, and serve only to compare states. Where a molecule has no bound empty level, its LUMO is a state of its box. The dipole is the whole cell's, and is positive where its positive end is on top.", "each": [{"state": "the surface", "formula": "In₃₀As₃₀H₁₂", "forms_relaxed_by_dft": 1, "gap_eV": {"r²SCAN+rVV10": 1.79, "HSE06-D3(BJ)": 2.13}, "band_edges_from_the_vacuum_eV": {"r²SCAN+rVV10": {"highest_filled": -5.36, "lowest_empty": -3.57}, "HSE06-D3(BJ)": {"highest_filled": -5.51, "lowest_empty": -3.38}}, "dipole_e_Å": 0.12}, {"state": "GaCH₃ in the gas", "formula": "GaCH₃", "bonded_neighbours_Å": {"Ga1": "C2 2.02", "C2": "H5 1.10, H3 1.10, H4 1.10, Ga1 2.02"}, "bader_charges_e": {"Ga1": 0.51, "C2": -0.47}, "homo_lumo_gap_eV": {"r²SCAN+rVV10": 3.1, "HSE06-D3(BJ)": 3.63}}, {"state": "GaCH₃ on the surface", "formula": "GaIn₃₀As₃₀CH₁₅", "forms_relaxed_by_dft": 6, "bonded_neighbours_Å": {"Ga73": "C74 1.97, As11 2.73, In8 2.74", "C74": "H77 1.09, H75 1.09, H76 1.09, Ga73 1.97"}, "bader_charges_e": {"Ga73": 0.63, "C74": -0.4}, "gap_eV": {"r²SCAN+rVV10": 1.57, "HSE06-D3(BJ)": 1.9}, "band_edges_from_the_vacuum_eV": {"r²SCAN+rVV10": {"highest_filled": -5.12, "lowest_empty": -3.56}, "HSE06-D3(BJ)": {"highest_filled": -5.28, "lowest_empty": -3.38}}, "dipole_e_Å": 0.31, "positions_Å": "In8 4.38 6.13 15.98; As11 6.32 10.25 16.12; Ga73 4.70 8.45 17.40; C74 4.58 9.28 19.18; H75 3.79 8.80 19.76; H76 5.54 9.13 19.70; H77 4.39 10.35 19.12"}]}, "run_times": ["relaxations with the learned potential PET-MAD and D3(BJ) (77 atoms): 108 s on 8 vCPUs (AMD EPYC).", "r²SCAN+rVV10 relaxation in our DFT code, with the learned potential PET-MAD choosing the steps, 7 runs (72 to 77 atoms): 111 to 907 s each on 16 vCPUs (AMD EPYC, Intel Xeon).", "r²SCAN+rVV10 single point in our DFT code, with a search for lower electronic states, 7 runs (72 to 77 atoms): 200 to 418 s each on 16 vCPUs (AMD EPYC, Intel Xeon).", "rev-vdW-DF2 single point in our DFT code, with a search for lower electronic states, 2 runs (72 to 77 atoms): 139 to 165 s each on 16 vCPUs (AMD EPYC, AMD EPYC 9755).", "RPBE single point in our DFT code, with a search for lower electronic states, 2 runs (72 to 77 atoms): 74 to 164 s each on 16 vCPUs (AMD EPYC, Intel Xeon).", "HSE06-D3(BJ) single point in our DFT code, with a search for lower electronic states, 2 runs (72 to 77 atoms): 24 to 27 s each on one H100.", "ωB97M-V single point in our DFT code, with a search for lower electronic states, 2 runs (72 to 77 atoms): 84 to 89 s each on one H100.", "r²SCAN+rVV10 relaxation of a molecule in our DFT code, with the learned potential PET-MAD choosing the steps (5 atoms): 16 s on 8 vCPUs (AMD EPYC).", "r²SCAN+rVV10 single point of a molecule in our DFT code, with a search for lower electronic states (5 atoms): 24 s on 8 vCPUs (AMD EPYC).", "rev-vdW-DF2 single point of a molecule in our DFT code, with a search for lower electronic states (5 atoms): 12 s on 8 vCPUs (AMD EPYC).", "RPBE single point of a molecule in our DFT code, with a search for lower electronic states (5 atoms): 10 s on 8 vCPUs (AMD EPYC).", "HSE06-D3(BJ) single point of a molecule in our DFT code, with a search for lower electronic states (5 atoms): 21 s on 8 vCPUs (AMD EPYC).", "ωB97M-V single point of a molecule in our DFT code, with a search for lower electronic states (5 atoms): 65 s on 8 vCPUs (AMD EPYC)."]}